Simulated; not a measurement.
{"formula": "Ce8Sb2S15", "space_group": "I4_1cd", "property": "a calculation that gave no result", "of": "relaxed structure and ground state", "method": {"name": "AM05", "program": "VASP 6.6.1", "in_general": "The crystal is relaxed with density functional theory in VASP, a plane-wave PAW code, using AM05, a GGA functional, with spin. DFT starts from a learned potential's guess (PET-MAD or PET-OMat) where that lies near the starting structure, and from the starting structure too where the guess goes far. A few collinear magnetic orders are tried wherever a moment survives, and the relaxation keeps the starting symmetry unless such an order lowers it. All this is at 0 K, for perfectly ordered crystals, without zero-point energy, spin–orbit coupling, a Hubbard U or long-range dispersion forces. VASP gives the energies, forces and stresses, and our own optimiser moves the atoms and the cell, with the stress corrected for the finite cutoff."}, "notes": ["Its times may leave out other runs that it had begun."], "structure": {"relaxed_in": null, "starting_structure": "a measured one from the Crystallography Open Database", "before_relaxation": {"space_group": "I4_1cd", "cell": {"a": 15.787, "c": 19.799}, "sites": [["Ce", "16b", 0.0189, 0.1498, 0], ["Ce", "16b", 0.0196, 0.3455, 0.8804], ["Ce", "16b", 0.1383, 0.2067, 0.248], ["Ce", "16b", 0.1424, 0.3506, 0.0671], ["Sb", "16b", 0.1028, 0.2844, 0.6651], ["S", "8a", 0, 0, 0.0689], ["S", "16b", 0.0235, 0.1714, 0.3612], ["S", "16b", 0.0267, 0.3267, 0.5164], ["S", "16b", 0.0367, 0.3487, 0.1914], ["S", "16b", 0.038, 0.1475, 0.6945], ["S", "16b", 0.1569, 0.1666, 0.1011], ["S", "16b", 0.1589, 0.2464, 0.9411], ["S", "16b", 0.1606, 0.3267, 0.7778]]}}, "notes_on_the_results": {"notes": ["It was stopped before it finished."]}, "run_times": {"this_calculation": ["The learned potential PET-MAD, first guess at the structure, which DFT may not use (100 atoms): 19 s on 4 vCPUs (AMD EPYC).", "VASP, AM05 single point (100 atoms, 4 k-points, spin-polarised, light settings): 8.8 h on 32 vCPUs (Intel Xeon).", "The learned potential PET-OMat, finite-difference Hessian to precondition DFT's relaxation (100 atoms): 22 s on 4 vCPUs (AMD EPYC).", "VASP, AM05 relaxation, unfinished (100 atoms, 2×2×2 k-mesh, spin-polarised): 5.0 h on 32 vCPUs (Intel Xeon).", "Together these used 443 vCPU-hours."]}}